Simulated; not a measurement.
{"formula": "CsRbCuAs", "space_group": "P2_1/m", "property": "relaxed structure and formation energy", "method": {"name": "r²SCAN+rVV10", "program": "dft"}, "notes": ["The hull is built from a list of measured and predicted phases of these elements, in the same method. Most of those were relaxed by a learned potential and then loosely by DFT, which in a few left the potential's cell as it was.", "In our tests the cohesive energies of 22 transition metals missed by 0.4 eV per atom on average, and a compound carries its elements' errors in proportion.", "The formation energy is relative to bcc Cs, bcc Rb, fcc Cu and grey As.", "Our list of phases has no other structure of this formula, so none was compared."], "caution": "Some of these results are doubtful; see the notes after them.", "structure": {"cell": {"a": 6.167, "b": 6.163, "c": 7.159, "beta": 110.45}, "sites": [["Cs", "2e", 0.4429, 0.25, 0.8307], ["Rb", "2e", 0.7922, 0.25, 0.5134], ["Cu", "2a", 0, 0, 0], ["As", "2e", 0.1836, 0.25, 0.2455]], "relaxed_in": "r²SCAN+rVV10", "before_relaxation": {"source": "a calculated one from the Open Quantum Materials Database", "space_group": "P2_1/m", "cell": {"a": 6.696, "b": 6.476, "c": 6.747, "beta": 110.33}, "sites": [["Cs", "2e", 0.4894, 0.25, 0.8232], ["Rb", "2e", 0.8272, 0.25, 0.4931], ["Cu", "2a", 0, 0, 0], ["As", "2e", 0.2171, 0.25, 0.2286]]}}, "values": {"formation_energy_eV_per_atom": -0.434, "energy_above_hull_meV_per_atom": 0, "cohesive_energy_eV_per_atom": 2.63, "band_gap_eV": 1.02, "gap_is_direct": false, "least_direct_gap_eV": 1.13, "density_g_per_cm3": 4.65, "volume_Å3_per_atom": 31.87, "magnetic_order": "none", "dimensions_of_bonding": 3, "is_polar": false, "nearest_neighbours_Å": {"Cu–As": 2.31, "Rb–As": 3.51, "Cs–Cu": 3.57}, "neighbours": {"Cs": "4 Cu (2 at 3.57 and 2 at 3.69 Å), 5 Rb (4 at 3.64 to 3.90 and 1 at 4.60 Å), 2 Cs at 3.83 Å and 4 As (1 at 3.83, 1 at 3.93 and 2 at 4.00 Å) [1 more As at 4.49 Å]", "Rb": "4 As (2 at 3.51 and 2 at 3.57 Å), 4 Cu (2 at 3.61 and 2 at 4.56 Å), 5 Cs (4 at 3.64 to 3.90 and 1 at 4.60 Å) and 2 Rb at 4.06 Å", "Cu": "2 As at 2.31 Å (180° apart), 2 Cu at 3.08 Å, 4 Cs (2 at 3.57 and 2 at 3.69 Å) and 2 Rb at 3.61 Å", "As": "2 Cu at 2.31 Å (83° apart), 4 Rb (2 at 3.51 and 2 at 3.57 Å) and 4 Cs (1 at 3.83, 1 at 3.93 and 2 at 4.00 Å)"}, "lowest_mixture_of_other_formulas": [{"formula": "Cs2CuAs", "space_group": "Cmcm", "share_of_atoms": 0.5, "formation_energy_eV_per_atom": -0.447, "structure_is_by_analogy": true}, {"formula": "Rb2CuAs", "space_group": "Cmcm", "share_of_atoms": 0.5, "formation_energy_eV_per_atom": -0.414, "structure_is_by_analogy": true}], "energy_above_that_mixture_meV_per_atom": -4}, "notes_on_the_results": {"notes": ["DFT reaches this structure both by itself and after a learned potential has taken the relaxation's first steps. No distortion of lower symmetry was looked for, except any that an order of spins or orbitals brings, so the crystal may be unstable against one.", "No moments survive from a start with parallel spins.", "The band gap is indirect, from Γ to the zone-boundary point k = (0, 0, 0.5). The least direct gap lies at the zone-boundary point k = (0, 0, 0.5). Here k is in the reciprocal axes of the conventional cell.", "At its size, the gap in r²SCAN+rVV10 is typically 20 to 40% too narrow, by our tests, and can be under half the real one."], "on_the_method": {"known_error": "On compounds with a large volume per atom in our tests, it missed measured formation enthalpies by 0.06 eV per atom and volumes by 1.7% on average. Its competing phases and elements may have used any of our builds. Put on one zero, their energies agreed within 0.13 meV per atom in nine of ten, but about one magnetic run in fifty ended in another state."}}, "run_times": {"relaxation_and_ground_state": ["r²SCAN+rVV10 single point, 3 runs (8 atoms): from 18 s (36 k-points, spin-polarised) to 35 s (144 k-points) on 4 vCPUs (Intel Xeon), summing to 74 s.", "r²SCAN+rVV10 relaxation, 3 runs (8 atoms): from 14 s (24 k-points, 2 steps) to 24 s (3×3×3 k-mesh, 6 steps) on 4 vCPUs (Intel Xeon), summing to 58 s.", "r²SCAN+rVV10 single point with band energies (8 atoms, 36 k-points, bands at 102 k-points): 17 s on 16 vCPUs (Intel Xeon).", "r²SCAN+rVV10 single point with band energies (8 atoms, 36 k-points, bands at 29 k-points): 20 s on 4 vCPUs (Intel Xeon).", "Together these used 15 vCPU-minutes."]}}